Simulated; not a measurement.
{"formula": "Ba3ScNb2O9", "space_group": "P-3m1", "property": "orbital make-up of the electronic states", "method": {"name": "r²SCAN, with Löwdin's projections of the states", "program": "our DFT code", "known_error": "In our tests on 61 crystals, our DFT code and VASP agreed within 0.05 eV on a centre and 1 point on a share nine times in ten, but another choice of orbitals often changes a share by 10 to 60% of itself, and typically moves a centre by 0.1 eV, or by 0.3 for an early metal's d and 0.7 for a metal's p."}, "notes": ["Our DFT code projects the states on free atoms' orbitals, made orthogonal by Löwdin's method, and our own script averages over energy, so counts and shares are approximate.", "A shell's centre is the mean energy of the middle 80% of its filled states, over all its element's atoms, and its marks are the means around their 10% and 90% points. Its count includes its share of the bonds, so a formally empty shell has one too.", "What a shell has below the lowest energy that is counted, as in the 2s bands of N, O and F, is left out, so its count can be short.", "Energies are from the Fermi level, and states are counted down to −12 eV, or −17 for Ba 5p. A shell may have gaps between its marks, so its centre is a mean and needn't be a level. Weight in a distant band can pull a mark far out, and the centre too.", "Densities of states are of both spins, and are converged to about 5%, except beside narrow peaks and in dips. Those at the Fermi level are averaged over about 0.1 eV, so beside a steep edge they take in its tail.", "The rest of the states lies in shells that aren't named, such as most elements' outer s, or in no orbital, as between the atoms. Most metals' empty p shells aren't projected on, so their neighbours' counts and shares take in part of that weight.", "The empty d shell of Ba is projected on for the shares, and not for the counts.", "The d shells of Ba and Sc are wide enough to take in part of the neighbours' states, so their weight in the filled states and at the Fermi level can be too high.", "These states are calculated without spin–orbit coupling, which would split Ba 5p."], "caution": "The crystal's structure or ground state is in some doubt; see the notes after the results.", "values": {"filled_shells": {"Ba 5p": {"electrons_per_atom": 5.9, "centre_eV": -13.75, "lower_mark_eV": -14.0, "upper_mark_eV": -12.4}, "Sc 3d": {"electrons_per_atom": 1.3, "centre_eV": -5.44, "lower_mark_eV": -7.0, "upper_mark_eV": -1.8}, "Nb 4d": {"electrons_per_atom": 2.7, "centre_eV": -6.12, "lower_mark_eV": -7.6, "upper_mark_eV": -1.4}, "O 2p": {"electrons_per_atom": 5.0, "centre_eV": -5.23, "lower_mark_eV": -7.1, "upper_mark_eV": -3.9}}, "states_at_the_fermi_level_per_eV_per_atom": 0.23, "mean_states_per_eV_per_atom_in_ranges_from_the_fermi_level": {"−1.5 to 0 eV": 0.044, "−0.3 to 0 eV": 0.2, "0 to 0.3 eV": 0.29, "0 to 1.5 eV": 0.4}, "shares_at_the_fermi_level_percent": {"Nb 4d": 71, "O 2p": 11, "Sc 3d": 11, "Ba 5d": 5, "the rest": 2}, "states_at_the_fermi_level_per_eV_per_atom_of_its_element": {"Ba 5d": 0.058, "Sc 3d": 0.39, "Nb 4d": 1.25, "O 2p": 0.043}}, "structure": {"cell": {"a": 5.818, "c": 7.125}, "sites": [["Ba", "1a", 0, 0, 0], ["Ba", "2d", "1/3", "2/3", 0.3354], ["Sc", "1b", 0, 0, 0.5], ["Nb", "2d", "1/3", "2/3", 0.8304], ["O", "3e", 0.5, 0, 0], ["O", "6i", 0.1709, 0.8291, 0.6731]], "relaxed_in": "r²SCAN", "starting_structure": "a calculated one from the Alexandria database"}, "ground_state": {"method": "r²SCAN", "program": "our DFT code", "energy_above_hull_meV_per_atom": 6, "magnetic_order": "none", "kind_of_order_is_decided_in_this_method": false}, "notes_on_the_results": {"notes": ["Within 1.5 eV of the Fermi level the density of states, per eV and atom and averaged over about 0.1 eV, is highest (0.83) at +1.45 eV. Unaveraged, it is under 0.002, as in a gap or a very light band, from about −3.44 to −0.44 eV.", "The remaining notes are on the crystal's structure and ground state.", "The magnetic order is undecided, since the lowest states are too close to rank with confidence.", "The ground state's Fermi level lies about 0.4 eV above a gap of about 3.0 eV, with 1 electron between them for every 15 atoms."]}, "run_times": {"this_property": ["Our DFT code, r²SCAN single point with density of states, 2 runs (15 atoms, 245 k-points, 1,521-point k-mesh for the density of states): 20 to 26 s each on 16 vCPUs (AMD EPYC).", "Of these, the runs added for the analysis of the shells (methods run: r²SCAN) used 6.9 vCPU-minutes.", "Of these, the runs added for the analysis of the Fermi level (methods run: r²SCAN) used 5.3 vCPU-minutes.", "A calculation may also rest on runs that weren't added for it."]}}